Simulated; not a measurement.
{"formula": "SrMn2As2", "space_group": "P-3m1", "property": "relaxed structure and ground state", "method": {"name": "vdW-DF2", "program": "VASP 6.6.1", "in_general": "The crystal is relaxed with density functional theory in VASP, a plane-wave PAW code, using vdW-DF2, a nonlocal van der Waals functional, with spin. DFT starts from a learned potential's guess (PET-MAD or PET-OMat) where that lies near the starting structure, and from the starting structure too where the guess goes far. A few collinear magnetic orders are tried wherever a moment survives, and the relaxation keeps the starting symmetry unless such an order lowers it. All this is at 0 K, for perfectly ordered crystals, without zero-point energy, spin–orbit coupling or a Hubbard U. VASP gives the energies, forces and stresses, and our own optimiser moves the atoms and the cell, with the stress corrected for the finite cutoff.", "caveats": ["This functional's exchange is a GGA's, which makes a magnetic insulator's gap far too narrow, or closes it. In our test rev-vdW-DF2 gave NiCl₂ 1.0 eV, where HSE06 gave 4.2."]}, "notes": ["This functional's exchange is a GGA's, which makes a magnetic insulator's gap far too narrow, or closes it. In our test rev-vdW-DF2 gave NiCl₂ 1.0 eV, where HSE06 gave 4.2."], "values": {"volume_Å3_per_atom": 24.38, "density_g_per_cm3": 4.73, "formation_energy_eV_per_atom": -0.624, "band_gap_eV": 0.14, "least_direct_gap_eV": 0.73, "magnetic_order": "antiferromagnetic", "net_spin_moment_μB_per_formula_unit": 0.0, "largest_atomic_spin_moment_μB": 3.7}, "structure": {"cell": {"a": 4.359, "c": 7.409}, "sites": [["Sr", "1a", 0, 0, 0], ["Mn", "2d", "1/3", "2/3", 0.3898], ["As", "2d", "1/3", "2/3", 0.7276]], "relaxed_in": "vdW-DF2", "starting_structure": "a calculated one from the Materials Project", "before_relaxation": {"space_group": "P-3m1", "cell": {"a": 4.076, "c": 7.351}, "sites": [["Sr", "1a", 0, 0, 0], ["Mn", "2d", "1/3", "2/3", 0.3877], ["As", "2d", "1/3", "2/3", 0.718]]}}, "notes_on_the_results": {"notes": ["Relaxed SrMn₂As₂: space group P-3m1, 5 atoms in the primitive cell, 24.38 Å³ per atom, 4.73 g/cm³", "Neighbours: Sr has 6 As at 3.23 Å [SrAs₆ octahedron, angles 85 to 95°]. Mn has 4 As (1 at 2.50 and 3 at 2.66 Å) and 3 Mn at 3.00 Å [MnAs₄ tetrahedron]. As has 4 Mn (1 at 2.50 and 3 at 2.66 Å) and 3 Sr at 3.23 Å. The shortest Sr–Mn distance is 3.83 Å.", "Formation energy: −0.624 eV per atom, from fcc Sr (space group Fm-3m), antiferromagnetic γ-Mn (space group I4/mmm, not its usual form) and grey As (space group R-3m).", "Magnetism: antiferromagnetic, with no net moment. Spins are opposed in all of the Mn–Mn pairs at 3.00 Å. The spins form alternating (001) layers, 1.6 to 5.8 Å apart. The moments within atomic spheres, whose radii are about 0.4 of each atom's shortest bond and so grow with it, are Mn ±3.70 μB.", "This is the lowest state found from 16 collinear starts. On one structure close to the final one, rougher runs with fewer k-points give the states these energies in meV per Mn, by the share of Mn–Mn pairs that are opposed: this order (all at 3.00 Å and all at 6.30 Å), −416; all at 3.00 Å and none at 6.30 Å, −405; 2/3 at 3.00 Å and 1/3 at 6.30 Å, −358; 1/3 at 3.00 Å and 1/3 at 6.30 Å, −222; parallel, 0. With each relaxed and with the full k-points, this state lies 376 meV per Mn below parallel spins. The list leaves out further states, from −27 up.", "Band gap (vdW-DF2): 0.14 eV, indirect, from Γ to a point near k = (0.43, 0, 0.02). The least direct gap is 0.73 eV, at a point near k = (0.1, 0.01, 0.01). Here k is in the reciprocal axes of the conventional cell."]}, "run_times": {"this_calculation": ["The learned potential PET-OMat, first guess at the structure, which DFT may not use (5 atoms): 8 s on 4 vCPUs (Intel Xeon).", "VASP, vdW-DF2 single point, 22 runs: from 28 s (5 atoms, 243 k-points, light settings) to 4.0 min (10 atoms, 144 k-points, spin-polarised, light settings) on 16 vCPUs, summing to 43 min.", "The learned potential PET-OMat, finite-difference Hessian to precondition DFT's relaxation, 5 runs (5 atoms): 8 to 13 s each on 4 vCPUs (AMD EPYC), summing to 53 s.", "VASP, vdW-DF2 relaxation, 5 runs (5 atoms, spin-polarised): from 3.5 min (196 k-points, 4 steps) to 6.0 min (196 k-points, 6 steps) on 16 vCPUs, summing to 23 min.", "VASP, vdW-DF2 single point with band energies (5 atoms, 196 k-points, bands at 206 k-points, spin-polarised): 3.2 min on 16 vCPUs (Intel Xeon).", "Together these used 18 vCPU-hours."]}}